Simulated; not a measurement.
{"series": "the vacancy at site 140 in a stack of Si₀.₇₅Ge₀.₂₅ on Si(001), and in stacks of the same bonding, by the lattice in the plane", "what_changes": "the lattice in the plane", "about": "These values are gathered from the members' own records, and the series may have further members that aren't given here. A pair of members is compared in the methods that have both. The methods disagree on it if two put it in opposite orders, each by more than any stated margin, and it's otherwise too close to tell if one is within that margin. Signs are counted likewise. A percentage is null where the mean size is within the margin. Agreement between methods doesn't show that they're right.", "quantities": [{"quantity": "the level +2/+1, in eV over the valence edge that each member names", "methods_and_checks": ["Plane-wave PAW DFT, with waves that fade out about a cutoff of 510 eV and end at 561, the one k-point (¼, ¼, ¼) and 0.01 eV of Gaussian smearing. The meta-GGA r²SCAN and the screened hybrid HSE06 each relaxed all the atoms, at a fixed lattice. Each cell is a periodic stack of 200 to 350 atoms or so, and a charge's images are corrected for in a model of layered dielectrics. Each charge has the lowest form that a search found near that site with the charge kept at the defect. Where a level lies outside the stack's gap, one of its charges is only metastable, and may lie several eV over a form that gives its carrier to the bands. A layer's band edges are calculated apart, in the same functional on a k-mesh, and lined up by the potential at its inner atoms. They are the bulk material's, and lack a thin layer's confinement, though a monolayer's are those of the lone sheet. A crystal's have r²SCAN's shift from spin–orbit coupling, which nothing else has, and a glass's lie in the tails of its bands. Against 10 measured levels of dangling bonds at Si and SiC under SiO₂, HSE06 was 0.58 eV off on average (28% of the gap). That failed our check, as it did no better between like cases than predicting no change. On Si its +1/0 levels were on average 0.31 eV too low (28%), and its 0/−1 levels 0.13 eV too high (12%). On SiC those of a C adatom over a second-layer C, which may not be the measured centre, were 2.01 eV too high (62%). Against 46 measured levels of main-group defects in bulk crystals, placed in the middle of such stacks' channels, HSE06 gave a value for 43, and was 0.13 eV off on average (7% of the gap). That missed our marks, but beat predicting no change between like cases. Against 24 measured levels of transition metals placed likewise, HSE06 was 0.18 eV off on average (13% of the gap). That passed our check. Against 7 measured valence offsets of heterojunctions, HSE06 was 0.12 eV off on average (23% of their size). That missed our marks, but beat predicting no change between like cases. HSE06's isotropic hyperfine couplings were a median of 22% from 9 measured ones. That missed our marks, but beat predicting no change between like cases."], "members": [{"member": "silicon's: a vacancy of Si, 2.0 Å into the Si from interface 1, the (001) interface of Si₀.₇₅Ge₀.₂₅ under Si (at Si140, which was bonded to four Si), from the valence edge of Si₀.₇₅Ge₀.₂₅", "note": "In r²SCAN charge +2 lies 0.33 eV lower, by its relaxation alone, once the defect has moved to a site nearby, which isn't counted here. In r²SCAN charge +1 lies 0.28 eV lower, by its relaxation alone, once the defect has moved to a site nearby, which isn't counted here. In r²SCAN charge 0 lies 0.21 eV lower, by its relaxation alone, once the defect has moved to a site nearby, which isn't counted here. In r²SCAN charge −1 lies 0.15 eV lower, by its relaxation alone, once the defect has moved to a site nearby, which isn't counted here.", "HSE06": -0.24, "HISS": -0.15, "TASK": -0.34, "r²SCAN": -0.29}, {"member": "the alloy's: a vacancy of Si, 2.0 Å into the Si from interface 1, the (001) interface of Si₀.₇₅Ge₀.₂₅ under Si (at Si140, which was bonded to four Si), from the valence edge of Si₀.₇₅Ge₀.₂₅", "note": "In r²SCAN charge +2 lies 0.32 eV lower, by its relaxation alone, once the defect has moved to a site nearby, which isn't counted here. In r²SCAN charge +1 lies 0.27 eV lower, by its relaxation alone, once the defect has moved to a site nearby, which isn't counted here. In r²SCAN charge 0 lies 0.21 eV lower, by its relaxation alone, once the defect has moved to a site nearby, which isn't counted here. In r²SCAN charge −1 lies 0.15 eV lower, by its relaxation alone, once the defect has moved to a site nearby, which isn't counted here.", "HSE06": -0.2, "HISS": -0.11, "TASK": -0.33, "r²SCAN": -0.27}], "agreement": {"margin": 0.05, "HISS against HSE06": {"on_each_member's_sign": {"agree": 2, "disagree": 0}, "on_each_pair's_order": {"agree": 0, "disagree": 0, "too_close_to_tell": 1}, "mean_difference": 0.09, "mean_absolute_difference_as_percent_of_the_mean_size": 40.9, "mean_absolute_difference_in_changes_between_members_as_percent_of_their_mean_size": null}, "TASK against HSE06": {"on_each_member's_sign": {"agree": 2, "disagree": 0}, "on_each_pair's_order": {"agree": 0, "disagree": 0, "too_close_to_tell": 1}, "mean_difference": -0.115, "mean_absolute_difference_as_percent_of_the_mean_size": 52.3, "mean_absolute_difference_in_changes_between_members_as_percent_of_their_mean_size": null}, "r²SCAN against HSE06": {"on_each_member's_sign": {"agree": 2, "disagree": 0}, "on_each_pair's_order": {"agree": 0, "disagree": 0, "too_close_to_tell": 1}, "mean_difference": -0.06, "mean_absolute_difference_as_percent_of_the_mean_size": 27.3, "mean_absolute_difference_in_changes_between_members_as_percent_of_their_mean_size": null}}}, {"quantity": "the level +1/0, in eV over the valence edge that each member names", "methods_and_checks": ["Plane-wave PAW DFT, with waves that fade out about a cutoff of 510 eV and end at 561, the one k-point (¼, ¼, ¼) and 0.01 eV of Gaussian smearing. The meta-GGA r²SCAN and the screened hybrid HSE06 each relaxed all the atoms, at a fixed lattice. Each cell is a periodic stack of 200 to 350 atoms or so, and a charge's images are corrected for in a model of layered dielectrics. Each charge has the lowest form that a search found near that site with the charge kept at the defect. Where a level lies outside the stack's gap, one of its charges is only metastable, and may lie several eV over a form that gives its carrier to the bands. A layer's band edges are calculated apart, in the same functional on a k-mesh, and lined up by the potential at its inner atoms. They are the bulk material's, and lack a thin layer's confinement, though a monolayer's are those of the lone sheet. A crystal's have r²SCAN's shift from spin–orbit coupling, which nothing else has, and a glass's lie in the tails of its bands. Against 10 measured levels of dangling bonds at Si and SiC under SiO₂, HSE06 was 0.58 eV off on average (28% of the gap). That failed our check, as it did no better between like cases than predicting no change. On Si its +1/0 levels were on average 0.31 eV too low (28%), and its 0/−1 levels 0.13 eV too high (12%). On SiC those of a C adatom over a second-layer C, which may not be the measured centre, were 2.01 eV too high (62%). Against 46 measured levels of main-group defects in bulk crystals, placed in the middle of such stacks' channels, HSE06 gave a value for 43, and was 0.13 eV off on average (7% of the gap). That missed our marks, but beat predicting no change between like cases. Against 24 measured levels of transition metals placed likewise, HSE06 was 0.18 eV off on average (13% of the gap). That passed our check. Against 7 measured valence offsets of heterojunctions, HSE06 was 0.12 eV off on average (23% of their size). That missed our marks, but beat predicting no change between like cases. HSE06's isotropic hyperfine couplings were a median of 22% from 9 measured ones. That missed our marks, but beat predicting no change between like cases."], "members": [{"member": "silicon's: a vacancy of Si, 2.0 Å into the Si from interface 1, the (001) interface of Si₀.₇₅Ge₀.₂₅ under Si (at Si140, which was bonded to four Si), from the valence edge of Si₀.₇₅Ge₀.₂₅", "note": "In r²SCAN charge +2 lies 0.33 eV lower, by its relaxation alone, once the defect has moved to a site nearby, which isn't counted here. In r²SCAN charge +1 lies 0.28 eV lower, by its relaxation alone, once the defect has moved to a site nearby, which isn't counted here. In r²SCAN charge 0 lies 0.21 eV lower, by its relaxation alone, once the defect has moved to a site nearby, which isn't counted here. In r²SCAN charge −1 lies 0.15 eV lower, by its relaxation alone, once the defect has moved to a site nearby, which isn't counted here.", "HSE06": -0.12, "HISS": 0.17, "TASK": -0.29, "r²SCAN": -0.21}, {"member": "the alloy's: a vacancy of Si, 2.0 Å into the Si from interface 1, the (001) interface of Si₀.₇₅Ge₀.₂₅ under Si (at Si140, which was bonded to four Si), from the valence edge of Si₀.₇₅Ge₀.₂₅", "note": "In r²SCAN charge +2 lies 0.32 eV lower, by its relaxation alone, once the defect has moved to a site nearby, which isn't counted here. In r²SCAN charge +1 lies 0.27 eV lower, by its relaxation alone, once the defect has moved to a site nearby, which isn't counted here. In r²SCAN charge 0 lies 0.21 eV lower, by its relaxation alone, once the defect has moved to a site nearby, which isn't counted here. In r²SCAN charge −1 lies 0.15 eV lower, by its relaxation alone, once the defect has moved to a site nearby, which isn't counted here.", "HSE06": -0.07, "HISS": 0.23, "TASK": -0.25, "r²SCAN": -0.17}], "agreement": {"margin": 0.05, "HISS against HSE06": {"on_each_member's_sign": {"agree": 0, "disagree": 2}, "on_each_pair's_order": {"agree": 0, "disagree": 0, "too_close_to_tell": 1}, "mean_difference": 0.295, "mean_absolute_difference_as_percent_of_the_mean_size": 310.5, "mean_absolute_difference_in_changes_between_members_as_percent_of_their_mean_size": null}, "TASK against HSE06": {"on_each_member's_sign": {"agree": 2, "disagree": 0}, "on_each_pair's_order": {"agree": 0, "disagree": 0, "too_close_to_tell": 1}, "mean_difference": -0.175, "mean_absolute_difference_as_percent_of_the_mean_size": 184.2, "mean_absolute_difference_in_changes_between_members_as_percent_of_their_mean_size": null}, "r²SCAN against HSE06": {"on_each_member's_sign": {"agree": 2, "disagree": 0}, "on_each_pair's_order": {"agree": 0, "disagree": 0, "too_close_to_tell": 1}, "mean_difference": -0.095, "mean_absolute_difference_as_percent_of_the_mean_size": 100.0, "mean_absolute_difference_in_changes_between_members_as_percent_of_their_mean_size": null}}}, {"quantity": "the level 0/−1, in eV over the valence edge that each member names", "methods_and_checks": ["Plane-wave PAW DFT, with waves that fade out about a cutoff of 510 eV and end at 561, the one k-point (¼, ¼, ¼) and 0.01 eV of Gaussian smearing. The meta-GGA r²SCAN and the screened hybrid HSE06 each relaxed all the atoms, at a fixed lattice. Each cell is a periodic stack of 200 to 350 atoms or so, and a charge's images are corrected for in a model of layered dielectrics. Each charge has the lowest form that a search found near that site with the charge kept at the defect. Where a level lies outside the stack's gap, one of its charges is only metastable, and may lie several eV over a form that gives its carrier to the bands. A layer's band edges are calculated apart, in the same functional on a k-mesh, and lined up by the potential at its inner atoms. They are the bulk material's, and lack a thin layer's confinement, though a monolayer's are those of the lone sheet. A crystal's have r²SCAN's shift from spin–orbit coupling, which nothing else has, and a glass's lie in the tails of its bands. Against 10 measured levels of dangling bonds at Si and SiC under SiO₂, HSE06 was 0.58 eV off on average (28% of the gap). That failed our check, as it did no better between like cases than predicting no change. On Si its +1/0 levels were on average 0.31 eV too low (28%), and its 0/−1 levels 0.13 eV too high (12%). On SiC those of a C adatom over a second-layer C, which may not be the measured centre, were 2.01 eV too high (62%). Against 46 measured levels of main-group defects in bulk crystals, placed in the middle of such stacks' channels, HSE06 gave a value for 43, and was 0.13 eV off on average (7% of the gap). That missed our marks, but beat predicting no change between like cases. Against 24 measured levels of transition metals placed likewise, HSE06 was 0.18 eV off on average (13% of the gap). That passed our check. Against 7 measured valence offsets of heterojunctions, HSE06 was 0.12 eV off on average (23% of their size). That missed our marks, but beat predicting no change between like cases. HSE06's isotropic hyperfine couplings were a median of 22% from 9 measured ones. That missed our marks, but beat predicting no change between like cases."], "members": [{"member": "silicon's: a vacancy of Si, 2.0 Å into the Si from interface 1, the (001) interface of Si₀.₇₅Ge₀.₂₅ under Si (at Si140, which was bonded to four Si), from the valence edge of Si₀.₇₅Ge₀.₂₅", "note": "In r²SCAN charge +2 lies 0.33 eV lower, by its relaxation alone, once the defect has moved to a site nearby, which isn't counted here. In r²SCAN charge +1 lies 0.28 eV lower, by its relaxation alone, once the defect has moved to a site nearby, which isn't counted here. In r²SCAN charge 0 lies 0.21 eV lower, by its relaxation alone, once the defect has moved to a site nearby, which isn't counted here. In r²SCAN charge −1 lies 0.15 eV lower, by its relaxation alone, once the defect has moved to a site nearby, which isn't counted here.", "HSE06": 0.45, "HISS": 0.59, "TASK": 0.35, "r²SCAN": 0.26}, {"member": "the alloy's: a vacancy of Si, 2.0 Å into the Si from interface 1, the (001) interface of Si₀.₇₅Ge₀.₂₅ under Si (at Si140, which was bonded to four Si), from the valence edge of Si₀.₇₅Ge₀.₂₅", "note": "In r²SCAN charge +2 lies 0.32 eV lower, by its relaxation alone, once the defect has moved to a site nearby, which isn't counted here. In r²SCAN charge +1 lies 0.27 eV lower, by its relaxation alone, once the defect has moved to a site nearby, which isn't counted here. In r²SCAN charge 0 lies 0.21 eV lower, by its relaxation alone, once the defect has moved to a site nearby, which isn't counted here. In r²SCAN charge −1 lies 0.15 eV lower, by its relaxation alone, once the defect has moved to a site nearby, which isn't counted here.", "HSE06": 0.51, "HISS": 0.65, "TASK": 0.42, "r²SCAN": 0.32}], "agreement": {"margin": 0.05, "HISS against HSE06": {"on_each_member's_sign": {"agree": 2, "disagree": 0}, "on_each_pair's_order": {"agree": 1, "disagree": 0}, "mean_difference": 0.14, "mean_absolute_difference_as_percent_of_the_mean_size": 29.2, "mean_absolute_difference_in_changes_between_members_as_percent_of_their_mean_size": 0.0}, "TASK against HSE06": {"on_each_member's_sign": {"agree": 2, "disagree": 0}, "on_each_pair's_order": {"agree": 1, "disagree": 0}, "mean_difference": -0.095, "mean_absolute_difference_as_percent_of_the_mean_size": 19.8, "mean_absolute_difference_in_changes_between_members_as_percent_of_their_mean_size": 16.7}, "r²SCAN against HSE06": {"on_each_member's_sign": {"agree": 2, "disagree": 0}, "on_each_pair's_order": {"agree": 1, "disagree": 0}, "mean_difference": -0.19, "mean_absolute_difference_as_percent_of_the_mean_size": 39.6, "mean_absolute_difference_in_changes_between_members_as_percent_of_their_mean_size": 0.0}}}, {"quantity": "the level −1/−2, in eV over the valence edge that each member names", "methods_and_checks": ["Plane-wave PAW DFT, with waves that fade out about a cutoff of 510 eV and end at 561, the one k-point (¼, ¼, ¼) and 0.01 eV of Gaussian smearing. The meta-GGA r²SCAN and the screened hybrid HSE06 each relaxed all the atoms, at a fixed lattice. Each cell is a periodic stack of 200 to 350 atoms or so, and a charge's images are corrected for in a model of layered dielectrics. Each charge has the lowest form that a search found near that site with the charge kept at the defect. Where a level lies outside the stack's gap, one of its charges is only metastable, and may lie several eV over a form that gives its carrier to the bands. A layer's band edges are calculated apart, in the same functional on a k-mesh, and lined up by the potential at its inner atoms. They are the bulk material's, and lack a thin layer's confinement, though a monolayer's are those of the lone sheet. A crystal's have r²SCAN's shift from spin–orbit coupling, which nothing else has, and a glass's lie in the tails of its bands. Against 10 measured levels of dangling bonds at Si and SiC under SiO₂, HSE06 was 0.58 eV off on average (28% of the gap). That failed our check, as it did no better between like cases than predicting no change. On Si its +1/0 levels were on average 0.31 eV too low (28%), and its 0/−1 levels 0.13 eV too high (12%). On SiC those of a C adatom over a second-layer C, which may not be the measured centre, were 2.01 eV too high (62%). Against 46 measured levels of main-group defects in bulk crystals, placed in the middle of such stacks' channels, HSE06 gave a value for 43, and was 0.13 eV off on average (7% of the gap). That missed our marks, but beat predicting no change between like cases. Against 24 measured levels of transition metals placed likewise, HSE06 was 0.18 eV off on average (13% of the gap). That passed our check. Against 7 measured valence offsets of heterojunctions, HSE06 was 0.12 eV off on average (23% of their size). That missed our marks, but beat predicting no change between like cases. HSE06's isotropic hyperfine couplings were a median of 22% from 9 measured ones. That missed our marks, but beat predicting no change between like cases."], "members": [{"member": "silicon's: a vacancy of Si, 2.0 Å into the Si from interface 1, the (001) interface of Si₀.₇₅Ge₀.₂₅ under Si (at Si140, which was bonded to four Si), from the valence edge of Si₀.₇₅Ge₀.₂₅", "note": "In r²SCAN charge +2 lies 0.33 eV lower, by its relaxation alone, once the defect has moved to a site nearby, which isn't counted here. In r²SCAN charge +1 lies 0.28 eV lower, by its relaxation alone, once the defect has moved to a site nearby, which isn't counted here. In r²SCAN charge 0 lies 0.21 eV lower, by its relaxation alone, once the defect has moved to a site nearby, which isn't counted here. In r²SCAN charge −1 lies 0.15 eV lower, by its relaxation alone, once the defect has moved to a site nearby, which isn't counted here.", "HSE06": 0.61, "HISS": 0.93, "TASK": 0.4, "r²SCAN": 0.39}, {"member": "the alloy's: a vacancy of Si, 2.0 Å into the Si from interface 1, the (001) interface of Si₀.₇₅Ge₀.₂₅ under Si (at Si140, which was bonded to four Si), from the valence edge of Si₀.₇₅Ge₀.₂₅", "note": "In r²SCAN charge +2 lies 0.32 eV lower, by its relaxation alone, once the defect has moved to a site nearby, which isn't counted here. In r²SCAN charge +1 lies 0.27 eV lower, by its relaxation alone, once the defect has moved to a site nearby, which isn't counted here. In r²SCAN charge 0 lies 0.21 eV lower, by its relaxation alone, once the defect has moved to a site nearby, which isn't counted here. In r²SCAN charge −1 lies 0.15 eV lower, by its relaxation alone, once the defect has moved to a site nearby, which isn't counted here.", "HSE06": 0.77, "HISS": 1.1, "TASK": 0.57, "r²SCAN": 0.55}], "agreement": {"margin": 0.05, "HISS against HSE06": {"on_each_member's_sign": {"agree": 2, "disagree": 0}, "on_each_pair's_order": {"agree": 1, "disagree": 0}, "mean_difference": 0.325, "mean_absolute_difference_as_percent_of_the_mean_size": 47.1, "mean_absolute_difference_in_changes_between_members_as_percent_of_their_mean_size": 6.3}, "TASK against HSE06": {"on_each_member's_sign": {"agree": 2, "disagree": 0}, "on_each_pair's_order": {"agree": 1, "disagree": 0}, "mean_difference": -0.205, "mean_absolute_difference_as_percent_of_the_mean_size": 29.7, "mean_absolute_difference_in_changes_between_members_as_percent_of_their_mean_size": 6.2}, "r²SCAN against HSE06": {"on_each_member's_sign": {"agree": 2, "disagree": 0}, "on_each_pair's_order": {"agree": 1, "disagree": 0}, "mean_difference": -0.22, "mean_absolute_difference_as_percent_of_the_mean_size": 31.9, "mean_absolute_difference_in_changes_between_members_as_percent_of_their_mean_size": 0.0}}}, {"quantity": "the formation energy of charge +2, in eV, with atoms exchanged with their elements and the Fermi level at the valence edge that each member names", "methods_and_checks": ["Plane-wave PAW DFT, with waves that fade out about a cutoff of 510 eV and end at 561, the one k-point (¼, ¼, ¼) and 0.01 eV of Gaussian smearing. The meta-GGA r²SCAN and the screened hybrid HSE06 each relaxed all the atoms, at a fixed lattice. Each cell is a periodic stack of 200 to 350 atoms or so, and a charge's images are corrected for in a model of layered dielectrics. Each charge has the lowest form that a search found near that site with the charge kept at the defect. Where a level lies outside the stack's gap, one of its charges is only metastable, and may lie several eV over a form that gives its carrier to the bands. A layer's band edges are calculated apart, in the same functional on a k-mesh, and lined up by the potential at its inner atoms. They are the bulk material's, and lack a thin layer's confinement, though a monolayer's are those of the lone sheet. A crystal's have r²SCAN's shift from spin–orbit coupling, which nothing else has, and a glass's lie in the tails of its bands. Against 10 measured levels of dangling bonds at Si and SiC under SiO₂, HSE06 was 0.58 eV off on average (28% of the gap). That failed our check, as it did no better between like cases than predicting no change. On Si its +1/0 levels were on average 0.31 eV too low (28%), and its 0/−1 levels 0.13 eV too high (12%). On SiC those of a C adatom over a second-layer C, which may not be the measured centre, were 2.01 eV too high (62%). Against 46 measured levels of main-group defects in bulk crystals, placed in the middle of such stacks' channels, HSE06 gave a value for 43, and was 0.13 eV off on average (7% of the gap). That missed our marks, but beat predicting no change between like cases. Against 24 measured levels of transition metals placed likewise, HSE06 was 0.18 eV off on average (13% of the gap). That passed our check. Against 7 measured valence offsets of heterojunctions, HSE06 was 0.12 eV off on average (23% of their size). That missed our marks, but beat predicting no change between like cases. HSE06's isotropic hyperfine couplings were a median of 22% from 9 measured ones. That missed our marks, but beat predicting no change between like cases."], "members": [{"member": "silicon's: a vacancy of Si, 2.0 Å into the Si from interface 1, the (001) interface of Si₀.₇₅Ge₀.₂₅ under Si (at Si140, which was bonded to four Si), from the valence edge of Si₀.₇₅Ge₀.₂₅", "note": "In r²SCAN charge +2 lies 0.33 eV lower, by its relaxation alone, once the defect has moved to a site nearby, which isn't counted here. In r²SCAN charge +1 lies 0.28 eV lower, by its relaxation alone, once the defect has moved to a site nearby, which isn't counted here. In r²SCAN charge 0 lies 0.21 eV lower, by its relaxation alone, once the defect has moved to a site nearby, which isn't counted here. In r²SCAN charge −1 lies 0.15 eV lower, by its relaxation alone, once the defect has moved to a site nearby, which isn't counted here.", "HSE06": 4.46, "HISS": 4.72, "r²SCAN": 4.41}, {"member": "the alloy's: a vacancy of Si, 2.0 Å into the Si from interface 1, the (001) interface of Si₀.₇₅Ge₀.₂₅ under Si (at Si140, which was bonded to four Si), from the valence edge of Si₀.₇₅Ge₀.₂₅", "note": "In r²SCAN charge +2 lies 0.32 eV lower, by its relaxation alone, once the defect has moved to a site nearby, which isn't counted here. In r²SCAN charge +1 lies 0.27 eV lower, by its relaxation alone, once the defect has moved to a site nearby, which isn't counted here. In r²SCAN charge 0 lies 0.21 eV lower, by its relaxation alone, once the defect has moved to a site nearby, which isn't counted here. In r²SCAN charge −1 lies 0.15 eV lower, by its relaxation alone, once the defect has moved to a site nearby, which isn't counted here.", "HSE06": 4.42, "HISS": 4.64, "r²SCAN": 4.38}], "agreement": {"margin": 0.05, "all methods": {"on_each_member's_sign": {"agree": 2, "disagree": 0}, "on_each_pair's_order": {"agree": 0, "disagree": 0, "too_close_to_tell": 1}}, "HISS against HSE06": {"on_each_member's_sign": {"agree": 2, "disagree": 0}, "on_each_pair's_order": {"agree": 0, "disagree": 0, "too_close_to_tell": 1}, "mean_difference": 0.24, "mean_absolute_difference_as_percent_of_the_mean_size": 5.4, "mean_absolute_difference_in_changes_between_members_as_percent_of_their_mean_size": null}, "r²SCAN against HSE06": {"on_each_member's_sign": {"agree": 2, "disagree": 0}, "on_each_pair's_order": {"agree": 0, "disagree": 0, "too_close_to_tell": 1}, "mean_difference": -0.045, "mean_absolute_difference_as_percent_of_the_mean_size": 1.0, "mean_absolute_difference_in_changes_between_members_as_percent_of_their_mean_size": null}}}, {"quantity": "the formation energy of charge +1, in eV, with atoms exchanged with their elements and the Fermi level at the valence edge that each member names", "methods_and_checks": ["Plane-wave PAW DFT, with waves that fade out about a cutoff of 510 eV and end at 561, the one k-point (¼, ¼, ¼) and 0.01 eV of Gaussian smearing. The meta-GGA r²SCAN and the screened hybrid HSE06 each relaxed all the atoms, at a fixed lattice. Each cell is a periodic stack of 200 to 350 atoms or so, and a charge's images are corrected for in a model of layered dielectrics. Each charge has the lowest form that a search found near that site with the charge kept at the defect. Where a level lies outside the stack's gap, one of its charges is only metastable, and may lie several eV over a form that gives its carrier to the bands. A layer's band edges are calculated apart, in the same functional on a k-mesh, and lined up by the potential at its inner atoms. They are the bulk material's, and lack a thin layer's confinement, though a monolayer's are those of the lone sheet. A crystal's have r²SCAN's shift from spin–orbit coupling, which nothing else has, and a glass's lie in the tails of its bands. Against 10 measured levels of dangling bonds at Si and SiC under SiO₂, HSE06 was 0.58 eV off on average (28% of the gap). That failed our check, as it did no better between like cases than predicting no change. On Si its +1/0 levels were on average 0.31 eV too low (28%), and its 0/−1 levels 0.13 eV too high (12%). On SiC those of a C adatom over a second-layer C, which may not be the measured centre, were 2.01 eV too high (62%). Against 46 measured levels of main-group defects in bulk crystals, placed in the middle of such stacks' channels, HSE06 gave a value for 43, and was 0.13 eV off on average (7% of the gap). That missed our marks, but beat predicting no change between like cases. Against 24 measured levels of transition metals placed likewise, HSE06 was 0.18 eV off on average (13% of the gap). That passed our check. Against 7 measured valence offsets of heterojunctions, HSE06 was 0.12 eV off on average (23% of their size). That missed our marks, but beat predicting no change between like cases. HSE06's isotropic hyperfine couplings were a median of 22% from 9 measured ones. That missed our marks, but beat predicting no change between like cases."], "members": [{"member": "silicon's: a vacancy of Si, 2.0 Å into the Si from interface 1, the (001) interface of Si₀.₇₅Ge₀.₂₅ under Si (at Si140, which was bonded to four Si), from the valence edge of Si₀.₇₅Ge₀.₂₅", "note": "In r²SCAN charge +2 lies 0.33 eV lower, by its relaxation alone, once the defect has moved to a site nearby, which isn't counted here. In r²SCAN charge +1 lies 0.28 eV lower, by its relaxation alone, once the defect has moved to a site nearby, which isn't counted here. In r²SCAN charge 0 lies 0.21 eV lower, by its relaxation alone, once the defect has moved to a site nearby, which isn't counted here. In r²SCAN charge −1 lies 0.15 eV lower, by its relaxation alone, once the defect has moved to a site nearby, which isn't counted here.", "HSE06": 4.22, "HISS": 4.56, "r²SCAN": 4.11}, {"member": "the alloy's: a vacancy of Si, 2.0 Å into the Si from interface 1, the (001) interface of Si₀.₇₅Ge₀.₂₅ under Si (at Si140, which was bonded to four Si), from the valence edge of Si₀.₇₅Ge₀.₂₅", "note": "In r²SCAN charge +2 lies 0.32 eV lower, by its relaxation alone, once the defect has moved to a site nearby, which isn't counted here. In r²SCAN charge +1 lies 0.27 eV lower, by its relaxation alone, once the defect has moved to a site nearby, which isn't counted here. In r²SCAN charge 0 lies 0.21 eV lower, by its relaxation alone, once the defect has moved to a site nearby, which isn't counted here. In r²SCAN charge −1 lies 0.15 eV lower, by its relaxation alone, once the defect has moved to a site nearby, which isn't counted here.", "HSE06": 4.22, "HISS": 4.53, "r²SCAN": 4.11}], "agreement": {"margin": 0.05, "all methods": {"on_each_member's_sign": {"agree": 2, "disagree": 0}, "on_each_pair's_order": {"agree": 0, "disagree": 0, "too_close_to_tell": 1}}, "HISS against HSE06": {"on_each_member's_sign": {"agree": 2, "disagree": 0}, "on_each_pair's_order": {"agree": 0, "disagree": 0, "too_close_to_tell": 1}, "mean_difference": 0.325, "mean_absolute_difference_as_percent_of_the_mean_size": 7.7, "mean_absolute_difference_in_changes_between_members_as_percent_of_their_mean_size": null}, "r²SCAN against HSE06": {"on_each_member's_sign": {"agree": 2, "disagree": 0}, "on_each_pair's_order": {"agree": 0, "disagree": 0, "too_close_to_tell": 1}, "mean_difference": -0.11, "mean_absolute_difference_as_percent_of_the_mean_size": 2.6, "mean_absolute_difference_in_changes_between_members_as_percent_of_their_mean_size": null}}}, {"quantity": "the formation energy of charge 0, in eV, with atoms exchanged with their elements", "methods_and_checks": ["Plane-wave PAW DFT, with waves that fade out about a cutoff of 510 eV and end at 561, the one k-point (¼, ¼, ¼) and 0.01 eV of Gaussian smearing. The meta-GGA r²SCAN and the screened hybrid HSE06 each relaxed all the atoms, at a fixed lattice. Each cell is a periodic stack of 200 to 350 atoms or so, and a charge's images are corrected for in a model of layered dielectrics. Each charge has the lowest form that a search found near that site with the charge kept at the defect. Where a level lies outside the stack's gap, one of its charges is only metastable, and may lie several eV over a form that gives its carrier to the bands. A layer's band edges are calculated apart, in the same functional on a k-mesh, and lined up by the potential at its inner atoms. They are the bulk material's, and lack a thin layer's confinement, though a monolayer's are those of the lone sheet. A crystal's have r²SCAN's shift from spin–orbit coupling, which nothing else has, and a glass's lie in the tails of its bands. Against 10 measured levels of dangling bonds at Si and SiC under SiO₂, HSE06 was 0.58 eV off on average (28% of the gap). That failed our check, as it did no better between like cases than predicting no change. On Si its +1/0 levels were on average 0.31 eV too low (28%), and its 0/−1 levels 0.13 eV too high (12%). On SiC those of a C adatom over a second-layer C, which may not be the measured centre, were 2.01 eV too high (62%). Against 46 measured levels of main-group defects in bulk crystals, placed in the middle of such stacks' channels, HSE06 gave a value for 43, and was 0.13 eV off on average (7% of the gap). That missed our marks, but beat predicting no change between like cases. Against 24 measured levels of transition metals placed likewise, HSE06 was 0.18 eV off on average (13% of the gap). That passed our check. Against 7 measured valence offsets of heterojunctions, HSE06 was 0.12 eV off on average (23% of their size). That missed our marks, but beat predicting no change between like cases. HSE06's isotropic hyperfine couplings were a median of 22% from 9 measured ones. That missed our marks, but beat predicting no change between like cases."], "members": [{"member": "silicon's: a vacancy of Si, 2.0 Å into the Si from interface 1, the (001) interface of Si₀.₇₅Ge₀.₂₅ under Si (at Si140, which was bonded to four Si), from the valence edge of Si₀.₇₅Ge₀.₂₅", "note": "In r²SCAN charge +2 lies 0.33 eV lower, by its relaxation alone, once the defect has moved to a site nearby, which isn't counted here. In r²SCAN charge +1 lies 0.28 eV lower, by its relaxation alone, once the defect has moved to a site nearby, which isn't counted here. In r²SCAN charge 0 lies 0.21 eV lower, by its relaxation alone, once the defect has moved to a site nearby, which isn't counted here. In r²SCAN charge −1 lies 0.15 eV lower, by its relaxation alone, once the defect has moved to a site nearby, which isn't counted here.", "HSE06": 4.1, "HISS": 4.73, "r²SCAN": 3.91}, {"member": "the alloy's: a vacancy of Si, 2.0 Å into the Si from interface 1, the (001) interface of Si₀.₇₅Ge₀.₂₅ under Si (at Si140, which was bonded to four Si), from the valence edge of Si₀.₇₅Ge₀.₂₅", "note": "In r²SCAN charge +2 lies 0.32 eV lower, by its relaxation alone, once the defect has moved to a site nearby, which isn't counted here. In r²SCAN charge +1 lies 0.27 eV lower, by its relaxation alone, once the defect has moved to a site nearby, which isn't counted here. In r²SCAN charge 0 lies 0.21 eV lower, by its relaxation alone, once the defect has moved to a site nearby, which isn't counted here. In r²SCAN charge −1 lies 0.15 eV lower, by its relaxation alone, once the defect has moved to a site nearby, which isn't counted here.", "HSE06": 4.15, "HISS": 4.76, "r²SCAN": 3.95}], "agreement": {"margin": 0.05, "all methods": {"on_each_member's_sign": {"agree": 2, "disagree": 0}, "on_each_pair's_order": {"agree": 0, "disagree": 0, "too_close_to_tell": 1}}, "HISS against HSE06": {"on_each_member's_sign": {"agree": 2, "disagree": 0}, "on_each_pair's_order": {"agree": 0, "disagree": 0, "too_close_to_tell": 1}, "mean_difference": 0.62, "mean_absolute_difference_as_percent_of_the_mean_size": 15.0, "mean_absolute_difference_in_changes_between_members_as_percent_of_their_mean_size": 40.0}, "r²SCAN against HSE06": {"on_each_member's_sign": {"agree": 2, "disagree": 0}, "on_each_pair's_order": {"agree": 0, "disagree": 0, "too_close_to_tell": 1}, "mean_difference": -0.195, "mean_absolute_difference_as_percent_of_the_mean_size": 4.7, "mean_absolute_difference_in_changes_between_members_as_percent_of_their_mean_size": 20.0}}}, {"quantity": "the formation energy of charge −1, in eV, with atoms exchanged with their elements and the Fermi level at the valence edge that each member names", "methods_and_checks": ["Plane-wave PAW DFT, with waves that fade out about a cutoff of 510 eV and end at 561, the one k-point (¼, ¼, ¼) and 0.01 eV of Gaussian smearing. The meta-GGA r²SCAN and the screened hybrid HSE06 each relaxed all the atoms, at a fixed lattice. Each cell is a periodic stack of 200 to 350 atoms or so, and a charge's images are corrected for in a model of layered dielectrics. Each charge has the lowest form that a search found near that site with the charge kept at the defect. Where a level lies outside the stack's gap, one of its charges is only metastable, and may lie several eV over a form that gives its carrier to the bands. A layer's band edges are calculated apart, in the same functional on a k-mesh, and lined up by the potential at its inner atoms. They are the bulk material's, and lack a thin layer's confinement, though a monolayer's are those of the lone sheet. A crystal's have r²SCAN's shift from spin–orbit coupling, which nothing else has, and a glass's lie in the tails of its bands. Against 10 measured levels of dangling bonds at Si and SiC under SiO₂, HSE06 was 0.58 eV off on average (28% of the gap). That failed our check, as it did no better between like cases than predicting no change. On Si its +1/0 levels were on average 0.31 eV too low (28%), and its 0/−1 levels 0.13 eV too high (12%). On SiC those of a C adatom over a second-layer C, which may not be the measured centre, were 2.01 eV too high (62%). Against 46 measured levels of main-group defects in bulk crystals, placed in the middle of such stacks' channels, HSE06 gave a value for 43, and was 0.13 eV off on average (7% of the gap). That missed our marks, but beat predicting no change between like cases. Against 24 measured levels of transition metals placed likewise, HSE06 was 0.18 eV off on average (13% of the gap). That passed our check. Against 7 measured valence offsets of heterojunctions, HSE06 was 0.12 eV off on average (23% of their size). That missed our marks, but beat predicting no change between like cases. HSE06's isotropic hyperfine couplings were a median of 22% from 9 measured ones. That missed our marks, but beat predicting no change between like cases."], "members": [{"member": "silicon's: a vacancy of Si, 2.0 Å into the Si from interface 1, the (001) interface of Si₀.₇₅Ge₀.₂₅ under Si (at Si140, which was bonded to four Si), from the valence edge of Si₀.₇₅Ge₀.₂₅", "note": "In r²SCAN charge +2 lies 0.33 eV lower, by its relaxation alone, once the defect has moved to a site nearby, which isn't counted here. In r²SCAN charge +1 lies 0.28 eV lower, by its relaxation alone, once the defect has moved to a site nearby, which isn't counted here. In r²SCAN charge 0 lies 0.21 eV lower, by its relaxation alone, once the defect has moved to a site nearby, which isn't counted here. In r²SCAN charge −1 lies 0.15 eV lower, by its relaxation alone, once the defect has moved to a site nearby, which isn't counted here.", "HSE06": 4.56, "HISS": 5.33, "r²SCAN": 4.16}, {"member": "the alloy's: a vacancy of Si, 2.0 Å into the Si from interface 1, the (001) interface of Si₀.₇₅Ge₀.₂₅ under Si (at Si140, which was bonded to four Si), from the valence edge of Si₀.₇₅Ge₀.₂₅", "note": "In r²SCAN charge +2 lies 0.32 eV lower, by its relaxation alone, once the defect has moved to a site nearby, which isn't counted here. In r²SCAN charge +1 lies 0.27 eV lower, by its relaxation alone, once the defect has moved to a site nearby, which isn't counted here. In r²SCAN charge 0 lies 0.21 eV lower, by its relaxation alone, once the defect has moved to a site nearby, which isn't counted here. In r²SCAN charge −1 lies 0.15 eV lower, by its relaxation alone, once the defect has moved to a site nearby, which isn't counted here.", "HSE06": 4.66, "HISS": 5.41, "r²SCAN": 4.27}], "agreement": {"margin": 0.05, "all methods": {"on_each_member's_sign": {"agree": 2, "disagree": 0}, "on_each_pair's_order": {"agree": 1, "disagree": 0}}, "HISS against HSE06": {"on_each_member's_sign": {"agree": 2, "disagree": 0}, "on_each_pair's_order": {"agree": 1, "disagree": 0}, "mean_difference": 0.76, "mean_absolute_difference_as_percent_of_the_mean_size": 16.5, "mean_absolute_difference_in_changes_between_members_as_percent_of_their_mean_size": 20.0}, "r²SCAN against HSE06": {"on_each_member's_sign": {"agree": 2, "disagree": 0}, "on_each_pair's_order": {"agree": 1, "disagree": 0}, "mean_difference": -0.395, "mean_absolute_difference_as_percent_of_the_mean_size": 8.6, "mean_absolute_difference_in_changes_between_members_as_percent_of_their_mean_size": 10.0}}}, {"quantity": "the formation energy of charge −2, in eV, with atoms exchanged with their elements and the Fermi level at the valence edge that each member names", "methods_and_checks": ["Plane-wave PAW DFT, with waves that fade out about a cutoff of 510 eV and end at 561, the one k-point (¼, ¼, ¼) and 0.01 eV of Gaussian smearing. The meta-GGA r²SCAN and the screened hybrid HSE06 each relaxed all the atoms, at a fixed lattice. Each cell is a periodic stack of 200 to 350 atoms or so, and a charge's images are corrected for in a model of layered dielectrics. Each charge has the lowest form that a search found near that site with the charge kept at the defect. Where a level lies outside the stack's gap, one of its charges is only metastable, and may lie several eV over a form that gives its carrier to the bands. A layer's band edges are calculated apart, in the same functional on a k-mesh, and lined up by the potential at its inner atoms. They are the bulk material's, and lack a thin layer's confinement, though a monolayer's are those of the lone sheet. A crystal's have r²SCAN's shift from spin–orbit coupling, which nothing else has, and a glass's lie in the tails of its bands. Against 10 measured levels of dangling bonds at Si and SiC under SiO₂, HSE06 was 0.58 eV off on average (28% of the gap). That failed our check, as it did no better between like cases than predicting no change. On Si its +1/0 levels were on average 0.31 eV too low (28%), and its 0/−1 levels 0.13 eV too high (12%). On SiC those of a C adatom over a second-layer C, which may not be the measured centre, were 2.01 eV too high (62%). Against 46 measured levels of main-group defects in bulk crystals, placed in the middle of such stacks' channels, HSE06 gave a value for 43, and was 0.13 eV off on average (7% of the gap). That missed our marks, but beat predicting no change between like cases. Against 24 measured levels of transition metals placed likewise, HSE06 was 0.18 eV off on average (13% of the gap). That passed our check. Against 7 measured valence offsets of heterojunctions, HSE06 was 0.12 eV off on average (23% of their size). That missed our marks, but beat predicting no change between like cases. HSE06's isotropic hyperfine couplings were a median of 22% from 9 measured ones. That missed our marks, but beat predicting no change between like cases."], "members": [{"member": "silicon's: a vacancy of Si, 2.0 Å into the Si from interface 1, the (001) interface of Si₀.₇₅Ge₀.₂₅ under Si (at Si140, which was bonded to four Si), from the valence edge of Si₀.₇₅Ge₀.₂₅", "note": "In r²SCAN charge +2 lies 0.33 eV lower, by its relaxation alone, once the defect has moved to a site nearby, which isn't counted here. In r²SCAN charge +1 lies 0.28 eV lower, by its relaxation alone, once the defect has moved to a site nearby, which isn't counted here. In r²SCAN charge 0 lies 0.21 eV lower, by its relaxation alone, once the defect has moved to a site nearby, which isn't counted here. In r²SCAN charge −1 lies 0.15 eV lower, by its relaxation alone, once the defect has moved to a site nearby, which isn't counted here.", "HSE06": 5.17, "HISS": 6.25, "r²SCAN": 4.55}, {"member": "the alloy's: a vacancy of Si, 2.0 Å into the Si from interface 1, the (001) interface of Si₀.₇₅Ge₀.₂₅ under Si (at Si140, which was bonded to four Si), from the valence edge of Si₀.₇₅Ge₀.₂₅", "note": "In r²SCAN charge +2 lies 0.32 eV lower, by its relaxation alone, once the defect has moved to a site nearby, which isn't counted here. In r²SCAN charge +1 lies 0.27 eV lower, by its relaxation alone, once the defect has moved to a site nearby, which isn't counted here. In r²SCAN charge 0 lies 0.21 eV lower, by its relaxation alone, once the defect has moved to a site nearby, which isn't counted here. In r²SCAN charge −1 lies 0.15 eV lower, by its relaxation alone, once the defect has moved to a site nearby, which isn't counted here.", "HSE06": 5.43, "HISS": 6.5, "r²SCAN": 4.81}], "agreement": {"margin": 0.05, "all methods": {"on_each_member's_sign": {"agree": 2, "disagree": 0}, "on_each_pair's_order": {"agree": 1, "disagree": 0}}, "HISS against HSE06": {"on_each_member's_sign": {"agree": 2, "disagree": 0}, "on_each_pair's_order": {"agree": 1, "disagree": 0}, "mean_difference": 1.08, "mean_absolute_difference_as_percent_of_the_mean_size": 20.3, "mean_absolute_difference_in_changes_between_members_as_percent_of_their_mean_size": 3.8}, "r²SCAN against HSE06": {"on_each_member's_sign": {"agree": 2, "disagree": 0}, "on_each_pair's_order": {"agree": 1, "disagree": 0}, "mean_difference": -0.62, "mean_absolute_difference_as_percent_of_the_mean_size": 11.7, "mean_absolute_difference_in_changes_between_members_as_percent_of_their_mean_size": 0.0}}}]}